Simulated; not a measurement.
{"formula": "Mg2Au5Ga", "space_group": "I4/mmm", "property": "orbital make-up of the electronic states", "method": {"name": "r²SCAN, with Löwdin's projections of the states", "program": "our DFT code", "known_error": "In our tests on 61 crystals, our DFT code and VASP agreed within 0.05 eV on a centre and 1 point on a share nine times in ten, but another choice of orbitals often changes a share by 10 to 60% of itself, and typically moves a centre by 0.1 eV, or by 0.3 for an early metal's d and 0.7 for a metal's p."}, "notes": ["Our DFT code projects the states on free atoms' orbitals, made orthogonal by Löwdin's method, and our own script averages over energy, so counts and shares are approximate.", "A shell's centre is the mean energy of the middle 80% of its filled states, over all its element's atoms, and its marks are the means around their 10% and 90% points. Its count includes its share of the bonds, so a formally empty shell has one too.", "Energies are from the Fermi level, and states are counted down to −12 eV, or −17 for Ga 4s and Ga 4p. A shell may have gaps between its marks, so its centre is a mean and needn't be a level. Weight in a distant band can pull a mark far out, and the centre too.", "Densities of states are of both spins, and are converged to about 5%, except beside narrow peaks and in dips. Those at the Fermi level are averaged over about 0.1 eV, so beside a steep edge they take in its tail.", "These states are calculated without spin–orbit coupling, which would split Au 5d."], "caution": "Some of these results are doubtful; see the notes after them.", "structure": {"cell": {"a": 6.022, "c": 7.591}, "sites": [["Mg", "4c", 0, 0.5, 0], ["Au", "2a", 0, 0, 0], ["Au", "8f", 0.25, 0.25, 0.25], ["Ga", "2b", 0, 0, 0.5]], "relaxed_in": "r²SCAN", "starting_structure": "a calculated one from the Alexandria database"}, "values": {"filled_shells": {"Au 5d": {"electrons_per_atom": 9.7, "centre_eV": -4.96, "lower_mark_eV": -6.6, "upper_mark_eV": -3.2}, "Ga 4s": {"electrons_per_atom": 1.5, "centre_eV": -6.53, "lower_mark_eV": -9.4, "upper_mark_eV": -1.3}, "Ga 4p": {"electrons_per_atom": 2.8, "centre_eV": -3.99, "lower_mark_eV": -7.3, "upper_mark_eV": -0.6}}, "states_at_the_fermi_level_per_eV_per_atom": 0.26, "mean_states_per_eV_per_atom_in_ranges_from_the_fermi_level": {"−1.5 to 0 eV": 0.31, "−0.3 to 0 eV": 0.28, "0 to 0.3 eV": 0.26, "0 to 1.5 eV": 0.28}, "shares_at_the_fermi_level_percent": {"Ga 4p": 21, "Au 5d": 17, "Ga 4s": 3, "the rest": 59}, "states_at_the_fermi_level_per_eV_per_atom_of_its_element": {"Au 5d": 0.07, "Ga 4s": 0.069, "Ga 4p": 0.43}}, "ground_state": {"method": "r²SCAN", "program": "our DFT code", "energy_above_hull_meV_per_atom": 64, "magnetic_order": "none"}, "notes_on_the_results": {"notes": ["Within 1.5 eV of the Fermi level the density of states, per eV and atom and averaged over about 0.1 eV, is highest (0.40) at −1.15 eV. Within 1.5 eV of the Fermi level it is lowest (0.24) at −0.75 eV.", "The rest of the states lies in shells that aren't named, such as most elements' outer s, or in no orbital, as between the atoms. At the Fermi level it is so large that the named shells are a poor description. Most metals' empty p shells aren't projected on, so their neighbours' counts and shares take in part of that weight.", "The remaining notes are on the crystal's structure and ground state.", "Another structure of this formula, one from Alexandria in space group Pbam, lies 30 meV per atom below the crystal."]}, "run_times": {"this_property": ["Our DFT code, r²SCAN single point with density of states (8 atoms, 8×8×8 k-mesh, 16×16×16 k-mesh for the density of states): 31 s on 16 vCPUs (Intel Xeon)."]}}